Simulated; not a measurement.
{"formula": "Ca5(PO4)3F", "space_group": "P6_3/m", "property": "the elastic constants, and the bulk, shear and Young's moduli", "method": {"name": "small strains, starting from the crystal as relaxed in r²SCAN", "program": "VASP 6.6.1", "run_in": "r²SCAN", "as_run": ["VASP strained the relaxed crystal, in r²SCAN."], "in_general": "The cell is strained slightly along each independent direction, its atoms are relaxed, and the elastic constants are read from the stresses, in the ground state's own method and magnetic order. The moduli are Hill's means for a dense polycrystal at 0 K. They say how a perfect crystal gives at first, and nothing of when it yields or breaks. Our DFT code, VASP or ABINIT gives the forces and stresses, and our own scripts fit the constants to them. Outside our DFT code they also relax the atoms, and they correct VASP's stress for its cutoff."}, "notes": ["VASP strained the relaxed crystal, in r²SCAN."], "values": {"bulk_modulus_in_GPa": 95, "shear_modulus_in_GPa": 45, "Young's_modulus_in_GPa": 117}, "structure": {"cell": {"a": 9.357, "c": 6.864}, "sites": [["Ca", "4f", "1/3", "2/3", 0.0009], ["Ca", "6h", 0.0053, 0.2477, 0.25], ["P", "6h", 0.3986, 0.3685, 0.25], ["O", "6h", 0.1576, 0.6728, 0.25], ["O", "6h", 0.5333, 0.1224, 0.25], ["O", "12i", 0.0855, 0.3415, 0.5697], ["F", "2a", 0, 0, 0.25]], "relaxed_in": "r²SCAN", "starting_structure": "a measured one from the Crystallography Open Database"}, "notes_on_the_results": {"notes": ["Elastic constants in GPa (atoms relaxed under strains of about 1%, x along a and y in the plane of a and b): C₁₁ = 153, C₁₂ = 48.7, C₁₃ = 68.3, C₃₃ = 194, C₄₄ = 36.2.", "A polycrystal, by Hill's mean: bulk modulus 95.4 GPa, shear modulus 45.0 GPa, Young's modulus 117 GPa, Poisson's ratio 0.30."]}, "run_times": {"this_calculation": ["The learned potential PET-OMat, finite-difference Hessian to precondition DFT's relaxation, 5 runs (42 atoms): 9 to 17 s each on 4 vCPUs (Intel Xeon), summing to 64 s.", "VASP, r²SCAN relaxation in a fixed cell for the elastic constants, 3 runs (42 atoms, 45 k-points): from 12 min (2 steps) to 22 min (3 steps) on 16 vCPUs (AMD EPYC), summing to 48 min.", "VASP, r²SCAN relaxation in a fixed cell for the elastic constants, 2 runs (42 atoms, 45 k-points): 32 min (7 steps) and 76 min (11 steps) on 32 vCPUs.", "Together these used 71 vCPU-hours."]}}